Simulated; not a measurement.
{"formula": "Na2Cu2PaSe4", "space_group": "C2/m", "property": "magnetic ground state among collinear orders", "method": {"name": "r²SCAN", "program": "dft", "known_error": "On compounds of Ce, Yb and the actinides in our tests, it told rightly whether a magnet has a net moment or is an antiferromagnet in 29 of 41, and gave moments to 30 of 43 that have no magnetic order. Its competing phases and elements may have used any of our builds. Put on one zero, their energies agreed within 0.13 meV per atom in nine of ten, but about one magnetic run in fifty ended in another state."}, "notes": ["The moments are spins alone, and a site's is that within a sphere whose radius is about 0.4 of its atom's shortest bond.", "The values with spin–orbit coupling rest on a further run, with no atom moved and the spins started along c. All the others leave it out.", "Few compounds of Pa have been made, so a missing competing phase is likelier than usual.", "A partly filled 5f shell has several states in r²SCAN, and a calculation can end in one that is up to 0.1 eV per atom above the lowest, with another gap and another ranking of the magnetic orders.", "The moments on protactinium are the spins alone, without the orbital moment, which opposes the spin and is usually as large or larger. The real moments on protactinium, and their order, may be quite different, or they may vanish.", "r²SCAN puts the filled 5f levels of protactinium too high and the empty ones too low, so the real gap may be much wider than r²SCAN's.", "With spin–orbit coupling a gap in r²SCAN is usually too narrow, so it needn't be nearer the real one than the gap without."], "caution": "Some of these results are doubtful; see the notes after them.", "structure": {"cell": {"a": 14.62, "b": 4.04, "c": 7.561, "beta": 113.09}, "sites": [["Na", "4i", 0.136, 0, 0.5683], ["Cu", "4i", 0.3133, 0, 0.003], ["Pa", "2a", 0, 0, 0], ["Se", "4i", 0.2114, 0, 0.2061], ["Se", "4i", 0.4831, 0, 0.2544]], "relaxed_in": "r²SCAN", "starting_structure": "a calculated one from the Alexandria database"}, "values": {"magnetic_order": "antiferromagnetic", "kind_of_order_is_decided_in_this_method": true, "net_moment_μB_per_formula_unit": 0.0, "site_moments_μB": {"Pa": [0.97, -0.97]}, "with_spin_orbit": {"sizes_of_spin_moments_μB": {"Pa": 0.88}}, "without_it_on_the_same_k_points": {"sizes_of_spin_moments_μB": {"Pa": 0.97}}}, "ground_state": {"method": "r²SCAN", "program": "dft", "energy_above_hull_meV_per_atom": 32}, "notes_on_the_results": {"notes": ["By their coarse meshes of k-points, the list's energies can be several meV off.", "Spins are opposed in all of the Pa–Pa pairs at 4.04 Å. The spins form alternating (110) layers, 3.9 Å apart.", "This is the lowest state found from ten collinear starts. The list's distances and energies, per Pa, are from rougher runs with fewer k-points, on the structure relaxed from parallel spins. With the two compared states relaxed and with the full k-points, this state lies 7.7 meV per Pa below parallel spins. The order that is lowest in the list ends 3.1 meV per Pa above this one. The list leaves out further states, from +1.9 up. In the list, the states at −0.8 and 0 are metals.", "This order ends lower than in the list, after a relaxation that strains the crystal by up to 2.5% and shifts atoms by up to 0.09 Å.", "The ground state's band edges weren't searched for again with spin–orbit coupling, so its gap with that may be too wide."]}}